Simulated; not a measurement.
{"formula": "Ti5Ru3", "space_group": "P4/mmm", "property": "electric field gradients and quadrupole couplings", "method": {"name": "r²SCAN", "program": "dft", "known_error": "In our tests on 74 crystals, 83 quadrupole couplings of various elements lay typically 10% from the measured ones, and within 25% four times in five, though small ones can be far off."}, "notes": ["The gradients are for atoms at rest. Vzz is the tensor's principal value of largest size. A coupling is the size of eQVzz/h, for the isotope's tabulated quadrupole moment Q (Stone, IAEA, INDC(NDS)-0833, 2021). A site's number counts its element's sites in the structure's order."], "caution": "Some of these results are doubtful; see the notes after them.", "structure": {"cell": {"a": 3.073, "c": 12.664}, "sites": [["Ti", "1a", 0, 0, 0], ["Ti", "2g", 0, 0, 0.2394], ["Ti", "2h", 0.5, 0.5, 0.381], ["Ru", "1b", 0, 0, 0.5], ["Ru", "2h", 0.5, 0.5, 0.1215]], "relaxed_in": "r²SCAN", "starting_structure": "a calculated one from the Alexandria database"}, "values": {"sites": {"Ti1": {"Vzz_1e21_V_per_m2": -0.52, "asymmetry": 0.0, "Vzz_axis": "along c", "isotope": "49Ti", "quadrupole_coupling_size_MHz": 3.11, "highest_NQR_line_MHz": 0.667}, "Ti2": {"Vzz_1e21_V_per_m2": 1.12, "asymmetry": 0.0, "Vzz_axis": "along c", "isotope": "49Ti", "quadrupole_coupling_size_MHz": 6.71, "highest_NQR_line_MHz": 1.44}, "Ti3": {"Vzz_1e21_V_per_m2": 0.9, "asymmetry": 0.0, "Vzz_axis": "along c", "isotope": "49Ti", "quadrupole_coupling_size_MHz": 5.4, "highest_NQR_line_MHz": 1.16}, "Ru1": {"Vzz_1e21_V_per_m2": -0.66, "asymmetry": 0.0, "isotope": "101Ru", "quadrupole_coupling_size_MHz": 7.31, "highest_NQR_line_MHz": 2.19}, "Ru2": {"Vzz_1e21_V_per_m2": -0.49, "asymmetry": 0.0, "isotope": "101Ru", "quadrupole_coupling_size_MHz": 5.48, "highest_NQR_line_MHz": 1.65}}}, "ground_state": {"method": "r²SCAN", "program": "dft", "energy_above_hull_meV_per_atom": 8, "magnetic_order": "none"}, "notes_on_the_results": {"notes": ["At Ru1 and Ru2, a coarser mesh of k-points may change the gradient by up to a quarter, or by 0.04 × 10²¹ V/m² where it is small."]}, "run_times": {"this_property": ["r²SCAN single point with electric field gradients (8 atoms, 3,528 k-points): 14 s on 16 vCPUs (AMD EPYC).", "r²SCAN single point with electric field gradients (8 atoms, 1,536 k-points): 23 s on 4 vCPUs (AMD EPYC).", "Together these used 5.3 vCPU-minutes."]}}